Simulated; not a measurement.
{"formula": "Bi3SbTe6", "space_group": "R-3m", "property": "point defect", "of": {"defect": "F on Te's site", "site": ["Te", "3a", 0, 0, 0]}, "method": {"name": "HSE06 supercell at one k-point, with the atoms relaxed from where r²SCAN+rVV10 left them after a search in PBEsol, and corrected for its size, with r²SCAN+rVV10's changes of energy in a larger supercell of 120 atoms", "program": "VASP 6.6.1, with our DFT code for the band gap and the permittivities, our DFT code for the step to the valence-band top and the gap's change on relaxing, and pydefect 0.10.1 for the correction", "known_error": "Twenty donors' levels were 0.13 eV from measured ones on average, but the eight deeper than 0.1 eV were 0.3 off and the worst 1.2; those tests had no larger supercell and no relaxation in the hybrid. Any check of this hybrid's levels against measurement, here or in the notes, used r²SCAN's step from the supercell's highest filled level to the valence-band top. None was repeated with the hybrid's own step, which is used here. That step is calculated in our DFT code, and is taken to be the same in VASP."}, "notes": ["Only the nearest neighbours are listed, so longer bonds may be left out. An element's sites are numbered in the order in which the structure lists them.", "The remaining notes are on the crystal's structure and ground state.", "The ground state's band edges weren't searched for again with spin–orbit coupling, so its gap with that may be too wide. The ground state's two gaps alone don't show whether spin–orbit coupling has inverted the bands.", "Without spin–orbit coupling, the gap in r²SCAN+rVV10 of a compound of Pb, Bi or Po can be far wider than the real one, as it is in PbTe and Bi₂Te₃.", "With spin–orbit coupling a gap in r²SCAN+rVV10 is usually too narrow, unless the bands are inverted, so it needn't be nearer the real one than the gap without."], "caution": "Some of these results are doubtful; see the notes after them.", "values": {"host_band_gap_eV": 0.74, "stable_charges": [1, -1], "further_charges_may_be_stable": true, "transition_levels": [{"charges": "+1/-1", "above_valence_band_eV": 0.68, "below_conduction_band_eV": 0.06}]}, "structure": {"cell": {"a": 8.737, "c": 31.327}, "sites": [["Bi", "18h", 0.1659, 0.8341, 0.7316], ["Sb", "6c", 0, 0, 0.3972], ["Te", "3a", 0, 0, 0], ["Te", "6c", 0, 0, 0.2126], ["Te", "9e", 0.5, 0, 0], ["Te", "18h", 0.162, 0.838, 0.5481]], "relaxed_in": "r²SCAN+rVV10", "starting_structure": "an ordered model of a disordered alloy, made by putting other elements into a structure from the Materials Project or the Crystallography Open Database and relaxing it with the learned potential PET-OMat"}, "ground_state": {"method": "r²SCAN+rVV10", "program": "our DFT code", "energy_above_hull_meV_per_atom": 0, "magnetic_order": "none"}, "notes_on_the_results": {"notes": ["Charges from +3 to −1 were calculated, in a supercell of 60 atoms whose images lie 11.6 Å apart. There, at one mean-value k-point, away from Γ, VASP relaxed 68 defect structures with PBEsol, and then, with r²SCAN+rVV10, the best at each charge that the defect held. A relaxation stops, often at its first step in the second functional, once it is predicted to gain under 4 meV more in the first or 8 meV in the second, and that gain is counted. One that runs out of steps may have up to 50 meV left. The size correction (after Kumagai and Oba) uses a static permittivity of 25 to 124 by axis. Each of three sites of Te had its own search through the charges. The numbers here are for the site Te1, on which the defect costs least in r²SCAN+rVV10, to within 0.05 eV, at a charge of −1. Of the four sites that Te has, only three were calculated.", "VASP then relaxed the perfect cell and four of the defect's structures in HSE06, on the same lattice but without dispersion forces. The perfect cell's atoms moved by up to 0.05 Å, which gained 0.08 eV, and the defect's structures were given the same moves beforehand. The valence-band top is the perfect cell's highest level, moved by HSE06's own step from its k-point to the true top. The gap of 0.74 eV is HSE06's by our DFT code on r²SCAN's structure, plus the 0.03 eV by which relaxing widened it in the crystal's own cell. These values leave out spin–orbit coupling, which narrows the ground state's gap by 0.41 eV. The step from the perfect cell's highest filled level to the valence-band top is 0.36 eV, by two HSE06 runs in our DFT code: the relaxed perfect supercell at its one k-point, and the crystal's own cell on a k-mesh, with its atoms given that part of the supercell's moves which keeps the crystal's symmetry. Having only one k-point shifts that level, usually downwards through the exact exchange, and counting the step from it cancels that error.", "With r²SCAN+rVV10, VASP also relaxed the states that are stable or nearly so in a larger supercell, of 120 atoms whose images lie 16.9 Å apart, and corrected them likewise. That changed their energies by −0.06 eV at +1, −0.07 eV at 0 and 0.00 eV at −1. HSE06 wasn't run in that cell, and its energies at those charges are given the same changes.", "As the Fermi level rises through the gap, the defect's charge goes from +1 to −1. (+1/−1) lies 0.68 eV above the valence-band top and 0.06 eV below the conduction-band bottom. It takes more than one electron at once, but there the charge 0 lies 0.06 eV higher by a hydrogen-like estimate, so near that a negative U isn't shown.", "Counting from the valence-band top, the study from r²SCAN+rVV10's energies, in HSE06's gap of 0.71 eV on r²SCAN's structure, has (+1/−1) at 0.56 eV.", "At a charge of +1, it has 3 Bi at 2.56 Å, where Te had 6 Bi at 3.24 Å, and lies 1.2 Å off the site. At a charge of −1, it has 3 Bi at 2.57 Å, where Te had 6 Bi at 3.24 Å, and lies 1.3 Å off the site.", "At a charge of +3 it can rearrange, but the best such structure that was found misses being stable by 0.51 eV where it comes nearest: it has 3 Bi at 2.52 to 2.71 Å, where Te had 6 Bi at 3.24 Å, and lies 1.3 Å off the site.", "The defect's own relaxation in HSE06 gained 0.07 eV at +3, 0.01 eV at +1, 0.01 eV at 0 and 0.04 eV at −1.", "The levels on the other sites are only for information, and are from r²SCAN+rVV10's energies in the first supercell, counted from HSE06's valence-band top. On Te2 it costs 0.03 eV less in mid-gap, and has (+1/−1) at 0.63 eV. On Te3 it costs 0.03 eV more in mid-gap, and has (+1/−1) at 0.54 eV.", "The level (+1/−1) lies so near the conduction-band bottom that the charge −1 may not be stable."]}, "run_times": {"this_property": ["Our DFT code, r²SCAN single point (20 atoms, 16 k-points): 9 s on 4 vCPUs (AMD EPYC).", "Our DFT code, r²SCAN single point (20 atoms, 108 k-points): 12 s on 16 vCPUs (AMD EPYC).", "Our DFT code, r²SCAN single point with band energies, 2 runs (20 atoms, 36 k-points): 12 s (bands at 14 k-points) and 15 s (bands at 39 k-points) on 16 vCPUs (AMD EPYC).", "Our DFT code, r²SCAN single point with band energies (20 atoms, 36 k-points, bands at 4 k-points): 22 s on 4 vCPUs (AMD EPYC).", "Our DFT code, HSE06 single point with band energies (20 atoms, 25 k-points, bands at 5 k-points): 4.0 min on 32 vCPUs (AMD EPYC).", "Our DFT code, r²SCAN DFPT Γ-point phonons, permittivity and Born charges with their ground state (20 atoms, 108 k-points, 108-point k-mesh for the density and further k-points of its own for the field's response): 15 min on 16 vCPUs (Intel Xeon).", "pydefect, finite-size charge corrections, 75 runs: 2 to 4 s each on 4 vCPUs, summing to 3.3 min.", "Our DFT code, HSE06 single point of the perfect supercell for the step to the valence-band top (60 atoms, 1 k-point): 62 s on 16 vCPUs (Intel Xeon).", "Our DFT code, HSE06 single point with band edges, on the relaxed atoms, for the step to the valence-band top (20 atoms, 48 k-points): 1.8 min on 16 vCPUs (Intel Xeon).", "Our DFT code, HSE06 single point with band edges for the step to the valence-band top (20 atoms, 48 k-points): 1.8 min on 16 vCPUs (Intel Xeon).", "Its runs, timed or not, include those on the perfect crystal, and the semilocal search for the defect's structures."]}}